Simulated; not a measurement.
{"formula": "Cs2KUCl6", "space_group": "Fm-3m", "property": "refractive index and optical absorption", "method": {"name": "r²SCAN+U by independent particles, moved to HSE06's gap, without excitons, local fields, phonons or spin–orbit coupling", "program": "dft", "known_error": "We have no test on magnets, and in our tests on 54 other crystals with direct gaps over 1.2 eV, it missed the refractive index measured below the gap by 3% on average."}, "notes": ["In a magnet one shift for all transitions is crude, and those within an ion's own shell, which colour many such crystals, are missing. With uranium, spin–orbit coupling could lower the edge by anything from almost nothing to about 1.2 eV, and no value from this spectrum is corrected for that. If p, d or f levels of uranium form a band edge, spin–orbit coupling mixes them, which can brighten a weak or forbidden transition, though not one that parity forbids. r²SCAN+U misplaces the f levels of uranium, so the transitions from or to them are unreliable.", "Spin–orbit coupling, which is left out, splits a partly filled f shell, and may change the gap and this spectrum markedly.", "The onsets share the error of HSE06's gap. We have no test on such magnets, and in our tests on four magnetic dioxides of actinides HSE06 missed the measured gap by 0.3 eV on average.", "The remaining notes are on the crystal's structure and ground state.", "The ground state's moments on uranium are the spins alone, without the orbital moments that spin–orbit coupling brings. The real moments on uranium, and their order, may be quite different, or they may vanish.", "In our tests on UO₂, CeO₂ and CeF₃, the gap in r²SCAN+U was about 1 to 3 eV too narrow (against the measured gaps in Chen and Kaltsoyannis, J. Phys. Chem. C 126, 11426, 2022; Lukens et al., Chemical Science, 2023; and Itoh et al., Journal of Luminescence, 2009).", "With spin–orbit coupling a gap in r²SCAN+U is usually too narrow, so it needn't be nearer the real one than the gap without.", "r²SCAN+U can choose the wrong magnetic order, or give one to a crystal that really has none."], "caution": "Some of these results are doubtful; see the notes after them.", "structure": {"cell": {"a": 11.435}, "sites": [["Cs", "8c", 0.25, 0.25, 0.25], ["K", "4a", 0, 0, 0], ["U", "4b", 0.5, 0.5, 0.5], ["Cl", "24e", 0.2598, 0, 0]], "relaxed_in": "r²SCAN+U (U = 1 eV on uranium)", "starting_structure": "a calculated one from the Alexandria database"}, "values": {"refractive_index_at_long_wavelengths": 1.64, "electronic_permittivity": 2.7, "refractive_index_at_589_nm": 1.68, "abbe_number": null, "onset_of_direct_absorption_at_1_per_μm_eV": 2.94, "onset_above_band_gap_eV": 0.29, "onset_of_direct_absorption_at_10_per_μm_eV": 3.21, "direct_absorption_at_589_nm_per_μm": 0, "efficiency_of_an_ideal_solar_cell_0.5_μm_thick_by_direct_absorption_percent": 4.0}, "ground_state": {"method": "r²SCAN+U", "program": "dft", "energy_above_hull_meV_per_atom": 21, "magnetic_order": "ferromagnetic", "kind_of_order_is_decided_in_this_method": false}, "notes_on_the_results": {"notes": ["Every transition is moved up by 0.41 eV, which makes the least direct gap 2.67 eV, as in HSE06. That is also its band gap, to within 0.02 eV.", "The transition across r²SCAN+U's least direct gap, at Γ, is forbidden or nearly so: its Kane energy 2|p|²/m is under 0.01 eV. No transition at that point up to 3.0 eV higher has a mean Kane energy of 1 eV.", "Up to 10 eV, the mean ε₂, smoothed by 0.1 eV, has peaks of 0.98 at 3.2 eV, 3.6 at 7.6 eV and 3.5 at 8.4 eV.", "The index rises by 0.0462 from 656 to 486 nm, for an Abbe number of 14.8, which doesn't count, since the crystal absorbs at or near those wavelengths.", "Sunlight (AM1.5G) offers 4.5 mA/cm² above the band gap of 2.65 eV, of which a film 500 nm thick on a mirror, with no reflection at its front, absorbs 1.9. With only the radiative loss of a perfect absorber with that gap, a film's efficiency would be 4.0%.", "The remaining notes are on the crystal's structure and ground state.", "The magnetic order is undecided, since the lowest states are too close to rank with confidence. The spins lie 8.1 Å or more apart and hardly couple, so they would be paramagnetic at all but the lowest temperatures."]}, "run_times": {"this_property": ["HSE06 single point with band energies, 2 runs (10 atoms, 3×3×3 k-mesh, bands at 3 k-points, spin-polarised): 95 s to 2.4 min each on 16 vCPUs (Intel Xeon).", "PBEsol+U single point, 3 runs (10 atoms, 2×2×2 k-mesh, spin-polarised): 7 to 13 s each on 4 vCPUs (Intel Xeon), summing to 27 s.", "PBEsol+U search for the lowest filling of the orbitals (10 atoms, 2×2×2 k-mesh, spin-polarised, light settings): 32 s on 4 vCPUs (AMD EPYC).", "r²SCAN+U single point with independent-particle optics, 2 runs (10 atoms, 128 k-points, spin-polarised): 40 s (1 k-point for the optics, 34 empty bands) and 16 min (76 empty bands, k·p interpolation between the k-points) on 4 vCPUs (Intel Xeon).", "Together these used 2.3 vCPU-hours."]}}